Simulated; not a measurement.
{"formula": "K2Zr(BO3)2", "space_group": "R-3m", "property": "refractive index and optical absorption", "method": {"name": "r²SCAN by independent particles, moved to HSE06's gap, without excitons, local fields, phonons or spin–orbit coupling", "program": "dft", "known_error": "In our tests on 54 crystals with direct gaps over 1.2 eV, it missed the refractive index measured below the gap by 3% on average, while Abbe numbers were about a quarter too high, and absorption near the edge was often only half the measured."}, "notes": ["The remaining notes are on the crystal's structure and ground state.", "The gap in r²SCAN is typically 20 to 30% too narrow, by our tests."], "structure": {"cell": {"a": 5.297, "c": 17.456}, "sites": [["K", "6c", 0, 0, 0.21], ["Zr", "3a", 0, 0, 0], ["B", "6c", 0, 0, 0.404], ["O", "18h", 0.15, 0.85, 0.5955]], "relaxed_in": "r²SCAN", "starting_structure": "a measured one from the Crystallography Open Database"}, "values": {"refractive_index_at_long_wavelengths": 1.72, "electronic_permittivity": 2.95, "refractive_index_at_589_nm": 1.74, "refractive_index_at_589_nm_by_polarisation": {"across c": 1.77, "along c": 1.68}, "birefringence_at_long_wavelengths": 0.08, "birefringence_at_589_nm": 0.085, "abbe_number": 49, "onset_of_direct_absorption_at_1_per_μm_eV": 6.26, "onset_above_band_gap_eV": 0.96, "onset_of_direct_absorption_at_10_per_μm_eV": 6.47, "direct_absorption_at_589_nm_per_μm": 0, "efficiency_of_an_ideal_solar_cell_0.5_μm_thick_by_direct_absorption_percent": 0.0}, "ground_state": {"method": "r²SCAN", "program": "dft", "energy_above_hull_meV_per_atom": 0, "magnetic_order": "none"}, "notes_on_the_results": {"notes": ["Every transition is moved up by 1.16 eV, which makes the least direct gap 5.30 eV, as in HSE06. That is also its band gap.", "The transition across r²SCAN's least direct gap, at Γ, is forbidden or nearly so: its Kane energy 2|p|²/m is under 0.01 eV. The first transition at that point whose mean Kane energy is 1 eV or more lies 1.16 eV higher.", "Direct absorption that is under 1 per μm, but can still matter in a thick piece, begins at the least direct gap of 5.30 eV.", "The polarisations' onsets lie close together: their spread, from where one reaches 1 per μm to where all do, is 0.08 eV.", "Up to 12 eV, the mean ε₂, smoothed, has peaks of 4.1 at 7.5 eV, 2.5 at 9.4 eV and 2.6 at 10.3 eV.", "The onsets share the error of HSE06's gap. In our tests on crystals other than halides to which it gave 4 to 6 eV, HSE06 missed 14 measured band gaps by 0.4 eV on average, nearly always too narrow, and 28 edges of absorption by as much, either way."]}, "run_times": {"this_property": ["HSE06 single point with band energies (11 atoms, 50 k-points, bands at 1 k-point): 9 s on 16 vCPUs (AMD EPYC).", "r²SCAN single point with independent-particle optics, 2 runs (11 atoms, 128 k-points): 7 s (1 k-point for the optics, 24 empty bands) and 1.9 min (37 empty bands) on 4 vCPUs (AMD EPYC).", "Together these used 11 vCPU-minutes."]}}